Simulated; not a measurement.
{"property": "XPS core-level shifts at a defect", "host": "rock-salt MgO", "formula": "MgO", "space_group": "Fm-3m", "defect": "N on a site of O next to Ti on a site of Mg", "symbol": "N_O–Ti_Mg(+1)", "charge": 1, "series": ["Core-level shifts of N in rock-salt MgO", "Core-level shifts of Ti in rock-salt MgO", "Core-level shifts of the host's atoms around a guest on a site of O next to Ti on a site of Mg in rock-salt MgO"], "method": "Every value is calculated by DFT, and not measured, in the plane-wave PAW program VASP 6.6.1. The cell has 160 sites, on a lattice from r²SCAN in our DFT code, with one mean-value k-point, a cutoff of 410 eV and the PAW files Mg_GW, N, O and Ti_sv. The start is the lowest state of this charge in an earlier search of many sites, shapes and spins, in r²SCAN and HSE06. Its relaxation is in the meta-GGA r²SCAN, as a closed shell. That state's bonds, charges and core levels are used to choose at most three atoms, within 5.5 Å of the defect. On that structure, r²SCAN, the screened hybrid HSE06 and the GGA PBEsol give each one's binding energy as the difference of two total energies (ΔSCF), without and with a whole core hole. Its electron leaves the cell, the valence electrons relax, and the atoms and the other core electrons are held. The hole has no spin, and there is no spin–orbit coupling. Such an energy holds a constant of the PAW file, so only its shift is given, from a reference in the same supercell. Our own code aligns each cell with the perfect one by its far atoms' core levels, and takes out the potential of a charged defect's images, as Kumagai and Oba's point charges (Phys. Rev. B 89, 195205) in the crystal's calculated static permittivity. Bader charges are from critic2, with the smooth valence density summed in the whole density's basins, so they can differ from all-electron ones. The warm-ups start from neutral atoms' density, which in a charged cell draws a harmless warning from VASP's mixer (BRMIX).", "definitions": "A positive shift is to a higher binding energy. It's that between two peaks of one sample, with one Fermi level, in the limit of few defects. A defect that moves the Fermi level also moves all the peaks together, which isn't counted. A charged defect's own potential is counted, with no screening by free carriers or by a nearby defect of the other sign. The initial-state part is from the Kohn–Sham core level in the ground state, and the screening part is the rest, which is negative where the electrons screen the hole better than at the reference. The final state is the one that an SCF with a closed shell reached, and there are no satellites, widths or intensities. Few atoms lie beside a dilute defect, so a shift doesn't show that its peak could be seen. A small v is a vacancy.", "lab_check": "This method missed its lab check, whose mark was a mean miss of 25%. On 36 shifts of a host's atom with one or two known bonds changed, r²SCAN's mean miss was 0.63 eV, or 56% of the measured shifts' mean size (59% in HSE06 and 52% in PBEsol). Of the 34 that were measured at 0.3 eV or more, it gave 33 the right sign and 1 almost no shift, but it gave the smaller shift of Si–H in silicon the wrong sign. All are lines of O, C, Si, Ge or As, so no metal's line was checked, and none was measured at a lone defect in a bulk crystal. They are of the same bond at a surface, at an interface or in a film, where its strain, screening and charge differ. Our shift was too large in 13 of the 14 where our defect was charged (mostly O–H), and too small in 15 of the 22 where it was neutral. On 6 shifts between two forms of a guest, mostly in heavily doped or implanted samples, r²SCAN's mean miss was 2.55 eV (89%), with every sign right. Most of that miss is from two shifts in SiO₂ between forms of opposite charge, which it made about 2.5 times too large.", "known_error": "In our tests in r²SCAN, a cell about twice as large moved 35 shifts at 16 charged defects by a mean 0.02 eV (1.5% of their mean size) and at most 0.08, and 12 shifts at 6 neutral ones by a mean 0.04 eV (6%) and at most 0.15, at a deep defect in silicon. A cutoff of 600 eV with harder PAW files for the light elements moved 20 shifts by a mean 0.01 eV (0.7%). Like atoms' core levels in the perfect cells differ by up to 0.04 eV, and mostly by under 0.01, so a shift of under 0.1 eV means little. Searching 61 defects again, with three times the random moves, found a lower state at 7 of their 183 stable charges (4%).", "lines": [{"line": "N 1s", "atom": "N1", "which": "the defect's own N", "neighbours_in_r²SCAN": "1 Ti at 1.82 Å and 5 Mg at 2.15 to 2.23 Å", "Bader_charge_in_r²SCAN_e": -1.85, "against": "the line of N_O(-1) in the same crystal", "shift_eV": {"r²SCAN": 2.71, "HSE06": 2.72, "PBEsol": 2.58}, "agreement_between_methods": "The three methods agree on the sign. They span 0.14 eV, or 5% of their mean size.", "parts_in_r²SCAN_eV": {"initial_state": 3.08, "screening": -0.37}, "alignment_and_images_included_in_r²SCAN_eV": 0.79, "reference_sites_in_r²SCAN": [{"neighbours": "6 Mg at 2.05 Å", "Bader_charge_e": -2.31}]}, {"line": "Ti 2p", "atom": "Ti2", "which": "the defect's own Ti", "neighbours_in_r²SCAN": "1 N at 1.82 Å and 5 O at 2.04 to 2.25 Å", "Bader_charge_in_r²SCAN_e": 2.13, "against": "the line of Ti_Mg(+2) in the same crystal", "shift_eV": {"r²SCAN": -1.57, "HSE06": -1.81, "PBEsol": -1.44}, "agreement_between_methods": "The three methods agree on the sign. They span 0.37 eV, or 23% of their mean size.", "parts_in_r²SCAN_eV": {"initial_state": -1.73, "screening": 0.16}, "alignment_and_images_included_in_r²SCAN_eV": -0.36, "reference_sites_in_r²SCAN": [{"neighbours": "6 O at 1.99 Å", "Bader_charge_e": 2.27}]}, {"line": "O 1s", "atom": "O3", "which": "the O whose bonds the defect changes most, or one of several such, which is on or near a site of its own, 2.0 Å from the nearest part of the defect", "neighbours_in_r²SCAN": "1 Ti at 2.04 Å and 5 Mg at 2.12 to 2.20 Å", "Bader_charge_in_r²SCAN_e": -1.56, "against": "the line of O in the perfect crystal", "shift_eV": {"r²SCAN": 0.77, "HSE06": 0.82, "PBEsol": 0.74}, "agreement_between_methods": "The three methods agree on the sign. They span 0.08 eV, or 10% of their mean size.", "parts_in_r²SCAN_eV": {"initial_state": 1.15, "screening": -0.38}, "alignment_and_images_included_in_r²SCAN_eV": 0.41, "reference_sites_in_r²SCAN": [{"neighbours": "6 Mg at 2.10 Å", "Bader_charge_e": -1.67}]}], "structure_in_r²SCAN": {"shape": "One N lies on a 6-fold site of O, with 1 Ti at 1.82 Å and 5 Mg at 2.15 to 2.23 Å. One Ti lies on a 6-fold site of Mg, with 1 N at 1.82 Å and 5 O at 2.04 to 2.25 Å. Those two atoms are 1.82 Å apart.", "largest_force_eV_per_Å": 0.02, "triplet_above_the_closed_shell_at_this_structure_and_k_point_eV": 3.87, "nearest_and_most_shifted_atoms": {"columns": "atom, x, y and z (Å from the defect's middle), Bader charge (e), and initial-state shift (eV; Mg 2p, N 1s, O 1s and Ti 2p) from its own site in the perfect crystal, or for one of the defect's own atoms from its reference", "rows": ["N1 0.908 0.000 0.001 -1.85 +3.08", "Ti2 -0.908 0.000 -0.001 +2.13 -1.73", "O3 -1.089 0.001 -2.031 -1.56 +1.15", "O4 -1.091 -2.031 0.000 -1.56 +1.15", "O5 -1.091 0.001 2.032 -1.56 +1.15", "O6 -1.090 2.033 0.000 -1.56 +1.15", "Mg7 1.062 0.000 2.144 +1.66 +0.34", "Mg8 1.064 -2.143 0.000 +1.66 +0.34", "Mg9 1.063 0.001 -2.143 +1.66 +0.34", "Mg10 1.063 2.144 0.000 +1.66 +0.34", "Mg11 3.137 0.001 0.001 +1.67 +0.34", "O12 -3.161 0.001 0.000 -1.62 +0.55", "O13 1.017 -2.111 2.112 -1.67 +0.33", "O14 1.018 2.112 2.111 -1.67 +0.33", "O15 1.018 -2.111 -2.110 -1.67 +0.33", "O16 1.019 2.112 -2.110 -1.66 +0.33", "Mg17 -1.078 2.134 -2.132 +1.67 +0.49", "Mg18 -1.079 -2.133 -2.133 +1.67 +0.49", "Mg19 -1.079 -2.132 2.134 +1.67 +0.49"]}, "references": {"N_O(-1)": "One N lies on a 6-fold site of O, with 6 Mg at 2.05 Å.", "Ti_Mg(+2)": "One Ti lies on a 6-fold site of Mg, with 6 O at 1.99 Å."}, "primitive_cell_Å": ["2.1019 -2.1019 0.0000", "-2.1019 0.0000 -2.1019", "2.1019 2.1019 0.0000"], "supercell_matrix": [[1, 4, 5], [-1, -2, 3], [3, -2, -1]], "nearest_image_Å": 12.6}, "run_times": ["r²SCAN relaxation in VASP, with core levels and a triplet's single point, 3 runs (160 atoms): 410 to 899 s each on 16 vCPUs (AMD EPYC, Intel Xeon).", "r²SCAN relaxation of the perfect cell in VASP, with core levels and Bader charges (160 atoms): 262 s on 16 vCPUs (AMD EPYC).", "r²SCAN single point in VASP, and its Bader charges in critic2, 4 runs (160 atoms): 127 to 300 s each on 16 vCPUs (AMD EPYC).", "r²SCAN single points without a core hole and with each, in VASP, from a semilocal warm-up, 4 runs (160 atoms): 268 to 715 s each on 16 vCPUs (AMD EPYC, Intel Xeon).", "HSE06 single point without a core hole, in VASP, from a semilocal warm-up, 4 runs (160 atoms): 462 to 527 s each on 16 vCPUs (AMD EPYC).", "HSE06 single point with a core hole, in VASP, from a semilocal warm-up, 6 runs (160 atoms): 487 to 5,851 s each on 16 vCPUs (AMD EPYC).", "PBEsol single points without a core hole and with each, in VASP, from a semilocal warm-up, 4 runs (160 atoms): 115 to 515 s each on 16 vCPUs (AMD EPYC, Intel Xeon).", "PBEsol single point without a core hole, in VASP, from a semilocal warm-up (160 atoms): 59 s on 16 vCPUs (AMD EPYC)."]}